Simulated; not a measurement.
{"formula": "Hf3AuC", "space_group": "Pm-3m", "property": "electric field gradients and quadrupole couplings", "method": {"name": "r²SCAN", "program": "dft", "known_error": "In our tests on 74 crystals, 83 quadrupole couplings of various elements lay typically 10% from the measured ones, and within 25% four times in five, though small ones can be far off."}, "notes": ["The gradients are for atoms at rest. Vzz is the tensor's principal value of largest size. A coupling is the size of eQVzz/h, for the isotope's tabulated quadrupole moment Q (Stone, IAEA, INDC(NDS)-0833, 2021).", "Spin–orbit coupling is left out, which can move the gradients at and beside Hf and Au. In our tests it moved some heavy elements' by next to nothing, and Bi's in Bi₂Se₃ by over half."], "caution": "The crystal's structure or ground state is in some doubt; see the notes after the results.", "structure": {"cell": {"a": 4.439}, "sites": [["Hf", "3c", 0, 0.5, 0.5], ["Au", "1a", 0, 0, 0], ["C", "1b", 0.5, 0.5, 0.5]], "relaxed_in": "r²SCAN", "starting_structure": "a calculated one from the Open Quantum Materials Database"}, "values": {"sites": {"Hf": {"Vzz_1e21_V_per_m2": -55.1, "asymmetry": 0.0, "Vzz_axis": "along ⟨100⟩ (towards a neighbouring C)", "isotope": "177Hf", "quadrupole_coupling_size_MHz": 4488, "highest_NQR_line_MHz": 962}, "Au": {"Vzz_1e21_V_per_m2": 0.0}, "C": {"Vzz_1e21_V_per_m2": 0.0}}}, "ground_state": {"method": "r²SCAN", "program": "dft", "energy_above_hull_meV_per_atom": 105, "magnetic_order": "none"}, "notes_on_the_results": {"notes": ["Among the atoms of Hf, Vzz lies along 3 different directions.", "The remaining notes are on the crystal's structure and ground state.", "The crystal lies 105 meV per atom above another structure of this formula, one from OQMD in space group Cmcm."]}, "run_times": {"this_property": ["r²SCAN single point with electric field gradients, 2 runs (5 atoms): 7 s (2,000 k-points) and 11 s (4,394 k-points) on 4 vCPUs (AMD EPYC)."]}}